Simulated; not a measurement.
{"material": "amorphous Si₅₅Y₂₅Al₂₀ oxide", "family": "silicate glasses and oxynitrides", "design": {"base": "Si", "second": "Al", "second_percent": 20, "third": "Y", "third_percent": 25, "fourth": null, "fourth_percent": 0, "nitrogen": 0}, "nominal_atomic_percent": {"Al": 7.21, "O": 63.96, "Si": 19.82, "Y": 9.01}, "method": "One cell of this glass, which learned potentials quenched from the melt and DFT then relaxed. One cell's values scatter about the glass's. Springs kept the hot anions from pairing. So fast a quench leaves more disorder than a real glass has, and the composition may really crystallise or unmix. VASP then calculated the cells in r²SCAN+rVV10 at one k-point, without spin. A cell counts as relaxed if no force is over 0.15 eV/Å. A learned potential proposes how the ions follow a strain or a field, and directions in which it slides are pinned. That can leave one cell's modulus a fifth too high. The moduli are Voigt's averages, an upper bound. Neighbours are counted within 1.32 times the cation's usual distance to its three nearest anions, and their means are over the cations. The mean bond length averages each kind of bond's median. The formation energy is from the elements' crystals and molecules, whose runs had their own cutoff and k-meshes, with no correction. The electrons' responses are plain r²SCAN's. The spectrum is of independent electrons on a finer mesh, with the empty bands raised by HSE06's shift. Tauc's line is fitted where α is 30,000 to 200,000 per cm, and no gap is given where it ends well below the cells' lowest transitions. The index is at 633 nm, from ε∞ in a finite field, with that spectrum's dispersion.", "check_against_measurements": {"summary": "Against measurements on dense films and bulk glasses of oxides and oxynitrides, this method's mean error, and its root-mean-square error in a change, were: density 1% low and 5% (45 cases); Young's modulus 18% low and 21% (29 cases); index 1% high and 3% (34 cases); dielectric constant κ 3% low and 37% (76 cases); Tauc gap 13% low and 23% (31 cases, and 1 with no value). Over amorphous materials of all sorts, they were 1% high and 2% for 50 bond lengths, and 1% high and 13% for 53 coordination numbers. No formation energy or thermal conductivity was compared.", "properties": {"density": {"bar": "met", "least_change_taken_as_resolved": "12%"}, "Young's modulus": {"bar": "missed, with an error in a change of 21% (23% among films), against a bar of 11% and 64% for predicting no change", "least_change_taken_as_resolved": "26%"}, "refractive index": {"bar": "missed, with an error in a change of 4.1% among films, against a bar of 3.5% and 19% for predicting no change", "least_change_taken_as_resolved": "7%"}, "dielectric constant κ": {"bar": "missed, with an error in a change of 37% (45% among films), against a bar of 15% and 90% for predicting no change", "least_change_taken_as_resolved": "45%"}, "Tauc gap": {"bar": "missed, with an error in a change of 23%, against a bar of 9% and 39% for predicting no change", "least_change_taken_as_resolved": "26%"}, "mean bond length": {"bar": "missed, with an error in a change of 2.7% among films, against a bar of 2% and 22% for predicting no change", "least_change_taken_as_resolved": "4%"}, "mean coordination number": {"bar": "missed, with an error in a change of 13% (15% among films), against a bar of 10% and 69% for predicting no change", "least_change_taken_as_resolved": "17%"}}}, "atoms_in_the_cell": {"Al": 7, "O": 64, "Si": 20, "Y": 9}, "density_g_per_cm3": 3.156, "youngs_modulus_gpa": 89.509, "mean_coordination": 4.75, "mean_bond_length_angstrom": 1.923, "formation_energy_ev_per_atom": -3.213, "static_dielectric_constant": 7.09, "refractive_index": 1.635, "tauc_gap_ev": 6.503, "bulk_modulus_gpa": 61.221, "shear_modulus_gpa": 35.623, "electronic_dielectric_constant": 2.631, "hse06_gap_between_levels_at_gamma_ev": 5.724, "failures": [], "structure_from_the_learned_potential": {"cubic_cell_side_angstrom": 11.104, "positions_angstrom": {"Al": [[1.961, 3.733, 6.833], [7.139, 1.829, 9.001], [4.429, 9.786, 5.84], [10.984, 10.327, 5.065], [5.826, 4.313, 8.669], [8.126, 4.425, 10.773], [7.934, 2.133, 1.135]], "O": [[9.775, 4.681, 10.163], [0.943, 9.602, 10.818], [1.453, 10.056, 7.71], [5.606, 0.457, 3.575], [10.979, 4.834, 1.449], [2.93, 7.926, 3.27], [1.763, 5.33, 5.703], [0.339, 3.313, 6.321], [9.428, 10.314, 11.075], [6.586, 2.397, 2.3], [4.65, 10.217, 0.099], [3.922, 3.884, 1.104], [2.847, 4.65, 3.361], [7.604, 9.301, 6.999], [8.459, 7.498, 9.524], [10.729, 0.18, 9.147], [0.356, 0.888, 0.461], [0.95, 5.89, 10.243], [7.159, 0.103, 8.961], [1.378, 9.52, 4.859], [9.477, 7.349, 0.888], [6.418, 2.603, 5.067], [8.145, 1.032, 4.075], [3.865, 2.175, 3.198], [1.662, 2.655, 2.028], [7.121, 0.362, 0.817], [10.182, 3.537, 3.713], [9.326, 5.834, 3.313], [10.74, 0.277, 6.473], [1.014, 3.339, 10.71], [3.655, 0.261, 5.212], [4.18, 6.255, 4.955], [8.966, 7.074, 6.287], [2.173, 4.786, 8.288], [3.381, 10.885, 2.405], [2.779, 2.383, 7.809], [5.437, 2.507, 8.899], [0.756, 8.854, 2.386], [4.205, 7.762, 11.015], [5.438, 10.728, 7.003], [9.549, 9.264, 5.012], [1.827, 7.478, 8.378], [0.41, 7.146, 4.211], [3.467, 8.714, 6.747], [10.988, 5.844, 7.696], [2.911, 1.587, 11.081], [7.443, 4.646, 9.107], [5.873, 8.95, 9.027], [3.317, 9.415, 9.282], [9.346, 1.423, 1.795], [7.332, 8.763, 0.514], [5.047, 8.794, 4.556], [7.692, 2.201, 7.332], [8.714, 10.057, 2.421], [10.13, 9.13, 7.572], [8.606, 4.155, 5.98], [5.194, 6.865, 2.601], [4.689, 5.001, 9.74], [8.572, 3.91, 1.416], [5.958, 4.216, 6.919], [10.595, 0.439, 3.877], [7.268, 6.006, 0.255], [7.672, 2.604, 10.555], [3.492, 3.638, 5.717]], "Si": [[9.72, 4.495, 2.485], [1.194, 6.041, 8.606], [9.258, 0.414, 2.995], [3.069, 3.393, 2.4], [7.23, 3.413, 6.329], [11.022, 10.469, 7.804], [2.508, 8.877, 7.995], [1.426, 8.324, 3.784], [0.076, 4.727, 10.958], [4.656, 9.034, 10.094], [6.676, 1.679, 3.743], [8.085, 10.164, 0.832], [1.449, 2.026, 0.554], [4.448, 7.464, 3.869], [6.572, 10.05, 8.017], [8.173, 7.409, 11.085], [3.946, 0.591, 3.666], [9.011, 8.671, 6.458], [3.133, 5.031, 4.921], [10.94, 10.725, 10.674]], "Y": [[4.896, 0.942, 1.009], [4.521, 1.918, 6.764], [3.199, 3.404, 9.728], [9.818, 7.907, 2.863], [10.65, 5.445, 5.338], [5.072, 5.926, 0.695], [9.952, 2.216, 5.48], [8.912, 5.97, 8.204], [2.544, 9.209, 1.031]]}}, "structure_relaxed_by_dft": {"cubic_cell_side_angstrom": 11.065, "positions_angstrom": {"Al": [[1.957, 3.719, 6.803], [7.095, 1.826, 8.98], [4.406, 9.758, 5.826], [10.995, 10.304, 5.032], [5.777, 4.312, 8.65], [8.081, 4.42, 10.739], [7.904, 2.133, 1.133]], "O": [[9.731, 4.657, 10.133], [0.878, 9.459, 10.692], [1.45, 9.999, 7.673], [5.593, 0.448, 3.583], [10.938, 4.81, 1.469], [2.933, 7.875, 3.201], [1.759, 5.319, 5.683], [0.321, 3.319, 6.322], [9.358, 10.278, 10.978], [6.559, 2.4, 2.297], [4.685, 10.203, 0.105], [3.909, 3.817, 1.091], [2.838, 4.65, 3.328], [7.564, 9.278, 6.933], [8.397, 7.455, 9.461], [10.729, 0.233, 9.12], [0.403, 0.752, 0.535], [0.983, 5.821, 10.247], [7.161, 0.102, 8.923], [1.415, 9.47, 4.827], [9.441, 7.327, 0.873], [6.407, 2.61, 5.046], [8.139, 1.031, 4.044], [3.857, 2.164, 3.203], [1.646, 2.617, 2.04], [7.096, 0.379, 0.824], [10.124, 3.519, 3.723], [9.262, 5.817, 3.317], [10.733, 0.297, 6.44], [0.955, 3.256, 10.686], [3.623, 0.259, 5.203], [4.171, 6.248, 4.921], [8.962, 7.064, 6.253], [2.174, 4.759, 8.258], [3.36, 10.846, 2.39], [2.756, 2.358, 7.771], [5.397, 2.5, 8.885], [0.747, 8.842, 2.357], [4.187, 7.742, 10.978], [5.419, 10.712, 6.973], [9.548, 9.259, 4.993], [1.871, 7.447, 8.415], [0.42, 7.105, 4.163], [3.493, 8.671, 6.763], [10.961, 5.858, 7.699], [2.887, 1.541, 11.041], [7.398, 4.627, 9.073], [5.851, 8.914, 8.974], [3.31, 9.441, 9.282], [9.341, 1.442, 1.759], [7.285, 8.728, 0.503], [5.012, 8.793, 4.522], [7.638, 2.207, 7.313], [8.711, 10.034, 2.388], [10.068, 9.143, 7.572], [8.568, 4.183, 6.004], [5.25, 6.85, 2.594], [4.638, 4.979, 9.727], [8.527, 3.905, 1.418], [5.898, 4.209, 6.9], [10.599, 0.449, 3.845], [7.226, 5.984, 0.254], [7.609, 2.608, 10.528], [3.479, 3.621, 5.681]], "Si": [[9.667, 4.479, 2.493], [1.211, 6.017, 8.61], [9.265, 0.43, 2.96], [3.052, 3.366, 2.399], [7.187, 3.43, 6.313], [10.997, 10.46, 7.78], [2.521, 8.848, 8.001], [1.437, 8.282, 3.736], [0.066, 4.673, 10.938], [4.662, 9.018, 10.072], [6.661, 1.673, 3.734], [8.042, 10.128, 0.814], [1.428, 1.962, 0.576], [4.45, 7.45, 3.828], [6.555, 10.02, 7.976], [8.133, 7.381, 11.03], [3.929, 0.576, 3.657], [8.99, 8.662, 6.43], [3.127, 5.022, 4.895], [10.888, 10.639, 10.617]], "Y": [[4.883, 0.976, 1.008], [4.506, 1.905, 6.741], [3.169, 3.358, 9.693], [9.755, 7.877, 2.857], [10.609, 5.439, 5.328], [5.031, 5.897, 0.707], [9.904, 2.214, 5.489], [8.873, 5.923, 8.147], [2.498, 9.216, 0.97]]}}, "run_times": ["melt and quench on the learned potential PET-MAD-S 1.6 (with VASP's single points, to correct its pressure), 6 runs (97 to 100 atoms): 6,704 to 7,029 s each on 4 vCPUs (AMD EPYC).", "r²SCAN+rVV10 relaxation in VASP, 6 runs (97 to 100 atoms): 423 to 1,249 s each on 16 vCPUs (AMD EPYC, Intel Xeon).", "r²SCAN response to a field in VASP, 4 runs (97 to 100 atoms): 730 to 1,519 s each on 16 vCPUs (AMD EPYC, Intel Xeon).", "r²SCAN+rVV10 force constants in VASP, 4 runs (97 to 100 atoms): 432 to 1,455 s each on 16 vCPUs (AMD EPYC, Intel Xeon).", "r²SCAN+rVV10 elastic constants in VASP, 6 runs (97 to 100 atoms): 582 to 1,254 s each on 16 vCPUs (AMD EPYC, Intel Xeon).", "HSE06 levels in VASP, 4 runs (97 to 100 atoms): 132 to 312 s each on 16 vCPUs (AMD EPYC, Intel Xeon).", "r²SCAN optical spectrum in VASP, 4 runs (97 to 100 atoms): 615 to 938 s each on 16 vCPUs (AMD EPYC).", "r²SCAN response to a field in VASP (again, by damped steps, as the Born charges had missed their sum rule) (100 atoms): 2,993 s on 16 vCPUs (AMD EPYC)."]}